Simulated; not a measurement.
{"formula": "Bi2RhSe4Br", "space_group": "C2/m", "property": "one free layer's structure and bands, and the energy to peel it off the crystal", "method": {"name": "r²SCAN+rVV10, with HSE06 for the gap that is marked so", "program": "dft", "known_error": "In our tests its exfoliation energies lay within the wide scatter of measurements for three crystals and 35% under the one measurement for a fourth, the gaps of 11 monolayers were on average a fifth narrower than tunnelling spectra give on a substrate (which itself narrows them), and the ionisation energies of three dichalcogenides were within 0.15 eV of the usual values on a substrate, so that with the narrow gaps their affinities came out 0.4 to 0.6 eV too large, while wide-gap BN's ionisation energy was 1.5 eV too small. Those tests were all without HSE06."}, "notes": ["X lies along the layer's a, and Y along its b.", "The layer's other figures leave out spin–orbit coupling.", "The layer was relaxed with about 14 Å of vacuum between its images, keeping its symmetry, and wasn't tested for distortions or unstable vibrations. Its cell is converged to about 0.3% by its stress, with any steps made between relaxations in fixed cells.", "The space group and the ground state are the bulk crystal's, as are the sizes of the errors in the later notes, though their warnings about the method hold for the layer too.", "The remaining notes are on the crystal's structure and ground state.", "Without spin–orbit coupling, the gap in r²SCAN+rVV10 of a compound of Pb, Bi or Po can be far wider than the real one, as it is in PbTe and Bi₂Te₃."], "caution": "Some of these results are doubtful; see the notes after them.", "structure": {"free_layer": {"layer_group_in_its_standard_setting": "p2/m11", "cell": {"a": 3.833, "b": 11.714, "gamma": 90.0}, "columns": ["element", "x", "y", "height_Å"], "atoms": [["Bi", 0.0, 0.7205, -0.522], ["Bi", 0.0, 0.2795, 0.522], ["Rh", 0.5, 0.0, 0.0], ["Se", 0.0, 0.9391, -1.505], ["Se", 0.5, 0.1917, -1.107], ["Se", 0.5, 0.8084, 1.107], ["Se", 0.0, 0.0609, 1.505], ["Br", 0.5, 0.5, 0.0]], "relaxed_in": "r²SCAN+rVV10"}, "bulk_crystal": {"cell": {"a": 12.205, "b": 3.912, "c": 9.553, "beta": 115.8}, "sites": [["Bi", "4i", 0.1966, 0, 0.7464], ["Rh", "2a", 0, 0, 0], ["Se", "4i", 0.1541, 0, 0.2825], ["Se", "4i", 0.388, 0, 0.0458], ["Br", "2d", 0, 0.5, 0.5]], "relaxed_in": "r²SCAN+rVV10", "starting_structure": "a calculated one, made by putting other elements into a structure from the Materials Project or the Crystallography Open Database and relaxing it with the learned potential PET-OMat"}}, "values": {"exfoliation_energy_meV_per_Å2": 36.6, "exfoliation_energy_meV_per_atom": 211, "layer_band_gap_eV": 1.22, "layer_gap_is_direct": null, "layer_least_direct_gap_eV": 1.27, "layer_least_direct_gap_at": "Y", "layer_band_gap_hse06_eV": 1.84, "layer_band_gap_with_spin_orbit_eV": 1.09, "layer_ionisation_energy_eV": 5.34, "layer_electron_affinity_eV": 4.12, "layer_magnetic_order": "none", "layer_thickness_between_outermost_nuclei_Å": 3.01, "layer_strain_when_freed_percent": {"least": -2.0, "greatest": -0.6}, "layer_spacing_in_the_crystal_Å": 4.46, "shortest_contact_between_layers_Å": 3.26}, "ground_state": {"method": "r²SCAN+rVV10", "program": "dft", "energy_above_hull_meV_per_atom": 33, "magnetic_order": "none"}, "notes_on_the_results": {"notes": ["The layer's gap comes out indirect, with its valence top at Y and its conduction bottom at Γ, but by under 0.1 eV, too little for the method to settle.", "In HSE06, by the DFT code, at the same positions and without spin–orbit coupling, the layer's gap is 1.84 eV, direct or nearly so. The crystal's gap in HSE06 is 1.03 eV.", "In the DFT code's r²SCAN+rVV10, the layer's gap is 1.09 eV with spin–orbit coupling and 1.22 eV without.", "The shortest contact between the crystal's layers is Bi–Se, which may be partly a chemical bond, unlike those in the van der Waals crystals of our tests."]}, "run_times": {"this_property": ["r²SCAN+rVV10 single point, 14 runs (8 atoms): from 15 s (24 k-points, cell with vacuum) to 53 s (216 k-points) on 4 vCPUs (Intel Xeon), summing to 7.3 min.", "r²SCAN+rVV10 single point, 4 runs (8 atoms, 216 k-points): 11 to 18 s each on 16 vCPUs (Intel Xeon), summing to 58 s.", "r²SCAN+rVV10 relaxation in a fixed cell, 4 runs (8 atoms, 24 k-points, cell with vacuum): from 18 s (7 steps) to 30 s (6 steps) on 16 vCPUs (Intel Xeon), summing to 96 s.", "r²SCAN+rVV10 single point with band energies, 6 runs (8 atoms, 12 k-points): from 14 s (bands at 30 k-points, cell with vacuum) to 40 s (bands at 54 k-points) on 16 vCPUs (Intel Xeon), summing to 2.3 min.", "HSE06 single point with band energies (8 atoms, 18 k-points, bands at 6 k-points, cell with vacuum): 30 s on 32 vCPUs (Intel Xeon).", "HSE06 single point with band energies (8 atoms, 100 k-points, bands at 6 k-points): 36 s on 16 vCPUs (Intel Xeon).", "r²SCAN+rVV10+SOC single point with band energies, 2 runs (8 atoms, 8 k-points, cell with vacuum): 18 s (with a search for the band edges over many further k-points) and 36 s (bands at 14 k-points) on 16 vCPUs (Intel Xeon).", "Together these used 2.4 vCPU-hours."]}}